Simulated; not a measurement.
{"material": "amorphous Sb₂₇Si₁₉Se₅₄", "nominal_atomic_percent": {"Sb": 27.0, "Se": 54.0, "Si": 19.0}, "how_its_cells_were_made": "A learned potential (a NEP) cooled 6 melts of about 100 atoms (starting temperature 1200 K) at 0.7 K/ps, under 0.3 GPa, and another, PET-MAD, annealed them. VASP, in r²SCAN+rVV10 without spin, then relaxed each glass's atoms and volume at 0 K. The melts were cooled under a load, which was chosen to bring six trial glasses near their measured densities. So fast a quench leaves more disorder than a real glass has, and the composition may really crystallise or unmix.", "cell": "Number 1 of 6. One cell's values scatter about the glass's.", "atoms_in_the_cell": {"Sb": 26, "Se": 53, "Si": 19}, "structure": {"method": "A learned potential's quench, last relaxed in r²SCAN+rVV10 by our DFT code.", "cubic_cell_side_angstrom": 14.502, "positions_angstrom": {"Sb": [[12.73, 3.64, 9.33], [9.49, 13.92, 6.43], [9.8, 4.75, 0.42], [3.4, 10.85, 11.2], [8.79, 1.84, 8.42], [2.29, 3.15, 9.41], [1.66, 0.68, 12.9], [1.7, 12.54, 14.22], [11.54, 0.85, 5.07], [12.13, 7.6, 6.59], [9.96, 9.9, 9.69], [10.09, 7.65, 0.74], [6.53, 5.94, 14.36], [7.2, 12.73, 10.9], [3.19, 7.75, 8.65], [8.33, 13.4, 13.51], [2.53, 5.03, 5.42], [10.5, 3.23, 6.55], [11.12, 1.29, 1.45], [8.69, 1.64, 12.67], [6.61, 3.78, 9.04], [3.87, 5.05, 7.97], [1.96, 7.84, 6.02], [12.39, 12.35, 3.37], [8.37, 2.21, 1.0], [7.41, 7.95, 1.8]], "Se": [[6.84, 10.2, 11.17], [0.3, 6.48, 9.54], [4.13, 11.88, 13.41], [1.61, 12.69, 10.45], [12.36, 4.19, 0.72], [11.6, 1.05, 13.35], [14.16, 10.51, 8.52], [13.31, 9.34, 4.98], [11.19, 5.81, 9.35], [4.76, 7.25, 12.99], [1.32, 9.4, 11.9], [8.07, 0.35, 4.36], [3.03, 4.17, 11.69], [0.8, 12.55, 5.11], [13.29, 0.64, 7.0], [4.38, 4.96, 1.22], [9.7, 12.52, 10.0], [8.44, 7.32, 12.48], [4.18, 0.99, 13.5], [10.24, 4.53, 12.39], [7.13, 11.64, 7.05], [0.83, 2.14, 0.38], [10.57, 11.51, 5.75], [2.62, 13.66, 1.9], [2.47, 0.69, 6.69], [1.19, 6.2, 14.05], [0.08, 6.33, 3.11], [9.04, 4.13, 4.57], [12.85, 11.7, 11.95], [10.91, 7.23, 3.22], [0.12, 4.45, 6.36], [2.91, 8.48, 1.56], [13.56, 13.54, 1.25], [4.99, 9.39, 4.68], [5.84, 6.05, 4.87], [6.57, 3.34, 12.17], [10.04, 10.46, 13.58], [4.32, 1.48, 9.73], [12.54, 7.89, 12.27], [6.76, 13.85, 1.13], [3.52, 11.52, 7.54], [4.62, 12.95, 4.54], [10.37, 13.17, 1.76], [6.73, 9.93, 0.28], [0.32, 1.68, 3.79], [11.01, 1.77, 9.91], [13.8, 3.64, 11.75], [8.11, 5.65, 7.83], [6.26, 2.72, 6.58], [7.76, 11.1, 3.32], [5.72, 8.35, 8.19], [8.51, 8.44, 5.77], [13.69, 9.18, 1.26]], "Si": [[0.83, 7.58, 1.33], [12.73, 7.35, 10.06], [12.29, 9.19, 8.66], [11.43, 9.88, 11.84], [14.49, 6.58, 7.2], [2.86, 13.06, 5.98], [8.27, 13.25, 2.78], [12.04, 3.31, 13.11], [8.49, 10.7, 5.46], [6.24, 8.02, 6.02], [0.5, 0.26, 5.58], [4.52, 2.45, 11.83], [13.03, 8.03, 3.14], [3.35, 6.66, 0.19], [8.01, 9.44, 12.99], [0.75, 0.44, 1.9], [0.15, 10.97, 10.73], [7.33, 4.65, 5.98], [5.16, 11.27, 5.97]]}}, "density": {"method": "The volume that VASP's r²SCAN+rVV10 gave after the learned potential's quench.", "known_error": "It was about 4% under the measured density in 32 chalcogenide glasses and films.", "g_per_cm3": 4.29}, "thermal_conductivity": {"method": "Calculated by the harmonic theory of Allen and Feldman, in r²SCAN+rVV10 without spin, by our plane-wave PAW DFT code. That relaxed the cell's atoms again at its volume, to 0.003 eV/Å, and found its force constants by perturbation theory, at 300 eV and Γ. They were interpolated to 4×4×4 wavevectors. The long-ranged forces of the Born charges are left out in this cell, where the filled and empty levels at that k-point, which may be a defect's, lie within 0.5 eV, and the levels there are smeared by 0.05 eV. A mode's diffusivity sums its couplings to the others by the heat flux, and we gave that sum's delta function a Gaussian's standard deviation of 0.43 meV, which is four spacings of the lower half of the modes. The modes have Bose–Einstein statistics, and the structure is frozen at every temperature. Anharmonicity, the long free paths of sound waves, any electrons' heat and a film's interfaces are left out.", "known_error": "It usually reads low, and it failed its check on changes. For about 35 chalcogenide glasses and films at room temperature, it gave a median of about 0.75 of the measured value, and 0.6 to 1.15 for eight in ten. Most bulk selenides read about 0.7, as did Ge₂Sb₂Te₅, the best-measured film, while one laboratory's films and two Te-rich glasses mostly read high. It followed the changes among bulk Ge–Ga–Se glasses, but among like tellurides it did worse than assuming none. Other temperatures are unchecked, and many such glasses soften or crystallise below 600 K.", "at_300_k_w_per_m_k": 0.119, "along_x_y_and_z_at_300_k_w_per_m_k": [0.142, 0.114, 0.101], "by_temperature_w_per_m_k": {"100 K": 0.108, "150 K": 0.114, "200 K": 0.117, "250 K": 0.118, "300 K": 0.119, "400 K": 0.12, "500 K": 0.121, "600 K": 0.121}}, "run_times": ["r²SCAN+rVV10 relaxation, perturbation theory and Allen–Feldman sums in our DFT code (98 atoms): 811 s on 16 vCPUs (AMD EPYC)."]}